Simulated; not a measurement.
{"formula": "MgZn4O5", "space_group": "P3m1", "property": "Pockels effect", "method": {"name": "r²SCAN perturbation theory for χ⁽²⁾, the Raman tensors, the Born charges and the vibrations at Γ, in a clamped cell at 0 K and at low optical frequency", "program": "The DFT code, with our own scripts for combining those by Veithen, Gonze and Ghosez's formula", "known_error": "In our tests on three crystals whose gaps in r²SCAN are under 1.5 eV, CdSe's r was 0.9 times the measured one, GaAs's 1.4 times, and CuCl's had the wrong sign."}, "notes": ["r is in Voigt's notation, with x along a and z along c. Symmetry gives the entries that aren't listed, and all change sign in the inverted crystal.", "Each largest value is over all polarisations of the light and directions of the field. The field's sense, which isn't given, is the one that makes r positive, and its parts' signs follow that.", "A field E changes the refractive index n by −n³rE/2.", "r²SCAN can make the gap of an oxide of Zn far too narrow and the electrons' response too large, as in our tests it made ZnO's d₃₃ three times what Zu et al. (arXiv:2304.14532) measured.", "The remaining notes are on the crystal's structure and ground state.", "The gap of an oxide of Zn, Cd, In or tetravalent Sn in r²SCAN is often half the real one."], "values": {"largest_r_pm_per_V": 3.96, "largest_n3r_pm_per_V": 30.7, "largest_n3r_over_the_permittivity_along_the_field_pm_per_V": 3.55, "of_the_largest_r": {"light_polarised": "along c", "field": "along c", "electrons_part_pm_per_V": 3.39, "ions_part_pm_per_V": 0.58, "clamped_permittivity_along_the_field": 8.66, "vibrations_that_give_most": [{"frequency_cm-1": 324, "part_pm_per_V": 0.33, "kinetic_energy": "41% on Zn, 34% on Mg and 26% on O"}, {"frequency_cm-1": 614, "part_pm_per_V": 0.24, "kinetic_energy": "68% on O and 26% on Mg"}]}, "r_pm_per_V": {"r33": -3.96, "r13": 1.43, "r51": 1.38, "r22": -0.12}, "electrons_parts_pm_per_V": {"r33": -3.39, "r13": 1.24, "r51": 1.25, "r22": -0.19}, "ions_parts_pm_per_V": {"r33": -0.58, "r13": 0.19, "r51": 0.13, "r22": 0.07}, "refractive_indices_for_light_polarised": {"across c": 1.992, "along c": 1.98}}, "structure": {"cell": {"a": 3.245, "c": 25.895}, "sites": [["Mg", "1a", 0, 0, 0], ["Mg", "1a", 0, 0, 0.1993], ["Zn", "1a", 0, 0, 0.3981], ["Zn", "1a", 0, 0, 0.5985], ["Zn", "1a", 0, 0, 0.799], ["Zn", "1b", "1/3", "2/3", 0.0984], ["Zn", "1b", "1/3", "2/3", 0.2978], ["Zn", "1b", "1/3", "2/3", 0.4983], ["Zn", "1b", "1/3", "2/3", 0.6988], ["Zn", "1b", "1/3", "2/3", 0.8992], ["O", "1a", 0, 0, 0.1229], ["O", "1a", 0, 0, 0.3215], ["O", "1a", 0, 0, 0.522], ["O", "1a", 0, 0, 0.7224], ["O", "1a", 0, 0, 0.9235], ["O", "1b", "1/3", "2/3", 0.0221], ["O", "1b", "1/3", "2/3", 0.2214], ["O", "1b", "1/3", "2/3", 0.4218], ["O", "1b", "1/3", "2/3", 0.6222], ["O", "1b", "1/3", "2/3", 0.8227]], "relaxed_in": "r²SCAN", "starting_structure": "a calculated one from the Materials Project"}, "ground_state": {"method": "r²SCAN", "program": "dft", "energy_above_hull_meV_per_atom": 22, "magnetic_order": "none"}, "notes_on_the_results": {"notes": ["The electrons' response keeps r²SCAN's own gap, which is about 1.5 eV on its k-mesh, though a mesh can miss the band edges. The cell is clamped, as above its acoustic resonances, so the part that a piezoelectric strain adds is left out.", "The product n³r is largest for about the same light and field as r.", "The ratio of n³r to the clamped permittivity along the field is largest for about the same light and field as r."]}, "run_times": {"this_property": ["r²SCAN DFPT Raman tensors and χ⁽²⁾ with their ground state (20 atoms, 49 k-points, 392-point k-mesh for the density and further k-points of its own for the field's response): 10 min on 16 vCPUs (AMD EPYC).", "r²SCAN DFPT Γ-point phonons, permittivity and Born charges with their ground state (20 atoms, 144 k-points, further k-points of its own for the field's response): 92 s on 16 vCPUs (AMD EPYC).", "Together these used 3.1 vCPU-hours."]}}